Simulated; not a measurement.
{"formula": "C14H10N2Se", "space_group": "C2/c", "property": "orbital make-up of the electronic states", "method": {"name": "r²SCAN+rVV10, with Löwdin's projections of the states", "program": "our DFT code", "known_error": "In our tests on 61 crystals, our DFT code and VASP agreed within 0.05 eV on a centre and 1 point on a share nine times in ten, but another choice of orbitals often changes a share by 10 to 60% of itself, and typically moves a centre by 0.1 eV, or by 0.3 for an early metal's d and 0.7 for a metal's p."}, "notes": ["Our DFT code projects the states on free atoms' orbitals, made orthogonal by Löwdin's method, and our own script averages over energy, so counts and shares are approximate.", "A shell's centre is the mean energy of the middle 80% of its filled states, over all its element's atoms, and its marks are the means around their 10% and 90% points. Its count includes its share of the bonds, so a formally empty shell has one too.", "What a shell has below the lowest energy that is counted, as in the 2s bands of N, O and F, is left out, so its count can be short.", "Energies are from the valence-band top, and states are counted down to −12 eV. A shell may have gaps between its marks, so its centre is a mean and needn't be a level. Weight in a distant band can pull a mark far out, and the centre too.", "The shares of the highest filled and the lowest empty state are means over any states that are degenerate with them. Those within 0.3 eV can differ, since a flatter band nearby can outweigh that state.", "The rest of the states lies in shells that aren't named, such as most elements' outer s, or in no orbital, as between the atoms.", "These states are calculated without spin–orbit coupling, which would split Se 4p.", "The remaining notes are on the crystal's structure and ground state.", "In a crystal of molecules, the gap in r²SCAN+rVV10 was typically 35 to 45% narrower than by G₀W₀ in our tests."], "values": {"filled_shells": {"C 2p": {"electrons_per_atom": 2.8, "centre_eV": -4.6, "lower_mark_eV": -9.4, "upper_mark_eV": -0.9}, "H 1s": {"electrons_per_atom": 0.7, "centre_eV": -5.68, "lower_mark_eV": -9.7, "upper_mark_eV": -3.0}, "N 2p": {"electrons_per_atom": 3.4, "centre_eV": -3.48, "lower_mark_eV": -9.3, "upper_mark_eV": -0.4}, "Se 4p": {"electrons_per_atom": 3.7, "centre_eV": -2.56, "lower_mark_eV": -6.4, "upper_mark_eV": -0.5}}, "shares_within_0.3_eV_of_the_valence_band_top_percent": {"C 2p": 74, "N 2p": 22, "Se 4p": 3, "the rest": 1}, "shares_within_0.3_eV_of_the_conduction_band_bottom_percent": {"C 2p": 74, "Se 4p": 12, "N 2p": 10, "the rest": 4}, "shares_of_the_highest_filled_state_percent": {"C 2p": 76, "N 2p": 23, "the rest": 1}, "shares_of_the_lowest_empty_state_percent": {"C 2p": 75, "Se 4p": 11, "N 2p": 10, "the rest": 3}}, "structure": {"cell": {"a": 26.916, "b": 5.715, "c": 7.145, "beta": 102.81}, "sites": [["C", "8f", 0.0449, 0.1605, 0.3378], ["C", "8f", 0.0978, 0.1998, 0.4359], ["C", "8f", 0.1129, 0.4111, 0.5308], ["C", "8f", 0.1343, 0.0264, 0.4329], ["C", "8f", 0.1633, 0.447, 0.6236], ["C", "8f", 0.1848, 0.0652, 0.5229], ["C", "8f", 0.1995, 0.2744, 0.6193], ["H", "8f", 0.0849, 0.4525, 0.0327], ["H", "8f", 0.1229, 0.1352, 0.8564], ["H", "8f", 0.1741, 0.39, 0.1993], ["H", "8f", 0.213, 0.0683, 0.0157], ["H", "8f", 0.2391, 0.3033, 0.6889], ["N", "8f", 0.0246, 0.0464, 0.7973], ["Se", "4e", 0, 0.408, 0.25]], "relaxed_in": "r²SCAN+rVV10", "starting_structure": "a measured one from the Crystallography Open Database"}, "ground_state": {"method": "r²SCAN+rVV10", "program": "our DFT code", "energy_above_hull_meV_per_atom": 239, "magnetic_order": "none"}, "run_times": {"this_property": ["Our DFT code, r²SCAN+rVV10 single point with density of states (54 atoms, 100 k-points, 800-point k-mesh for the density of states): 78 s on 16 vCPUs (AMD EPYC)."]}}